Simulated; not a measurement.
{"formula": "ZnO", "space_group": "P3m1", "property": "effective masses", "method": {"name": "r²SCAN without spin–orbit coupling or phonons, as the bare bands' conductivity masses, averaged over each edge's carriers at 300 K", "program": "The DFT code and BoltzTraP2 26.3.1"}, "notes": ["A carrier's mass is the harmonic mean over directions.", "The distance to the next band is the least at one k-point, among the states within 0.1 eV of the edge.", "The remaining notes are on the crystal's structure and ground state.", "The gap of an oxide of Zn, Cd, In or tetravalent Sn in r²SCAN is often half the real one."], "caution": "Some of these results are doubtful; see the notes after them.", "values": {"electron_mass_mₑ": 0.2, "electron_density_of_states_mass_mₑ": 0.19, "effective_density_of_conduction_states_at_300_K_per_cm3": 2.1e+18, "conduction_bottom_at": "Γ", "distance_to_the_next_conduction_band_eV": 1.25, "hole_mass_mₑ": 2.1, "hole_masses_by_direction_mₑ": {"in the ab plane": 1.7, "along c": 3.6}, "hole_density_of_states_mass_mₑ": 3.1, "effective_density_of_valence_states_at_300_K_per_cm3": 1.3e+20, "valence_top_at": "Γ", "distance_to_the_next_valence_band_eV": 0.0}, "measured": ["Measured on ZnO (hexagonal (C6v), P63mc): electron mass 0.28 m_e (single crystal).", "Measured on ZnO (P63mc): electron mass 0.24 mₑ.", "Measured on ZnO (wurtzite, P63mc): electron mass 0.24 m_e.", "Measured on ZnO (P63mc): hole mass 0.59 m_e (overall value).", "Measured on ZnO (wurtzite, P63mc): hole mass 0.59 m_e (in the basal plane, A valence band).", "Measured on ZnO (wurtzite, P63mc): hole mass 0.59 m_e (along c, A valence band).", "Measured on ZnO (P63mc): hole mass 0.59 m_e (in the basal plane, polaron mass).", "Measured on ZnO (phase not stated): hole mass 0.59 m_e (along c, 1.6 K, magnetoreflection).", "Measured on ZnO (wurtzite, P63mc): hole mass 0.59 m_e (single value).", "Measured on ZnO (wurtzite, P63mc): hole mass 0.59 m_e (along c, 300 K)."], "structure": {"cell": {"a": 3.229, "c": 15.686}, "sites": [["Zn", "1a", 0, 0, 0], ["Zn", "1a", 0, 0, 0.3334], ["Zn", "1a", 0, 0, 0.6665], ["Zn", "1b", "1/3", "2/3", 0.1669], ["Zn", "1b", "1/3", "2/3", 0.4999], ["Zn", "1c", "2/3", "1/3", 0.8334], ["O", "1a", 0, 0, 0.1261], ["O", "1a", 0, 0, 0.4592], ["O", "1a", 0, 0, 0.7927], ["O", "1b", "1/3", "2/3", 0.2927], ["O", "1b", "1/3", "2/3", 0.6258], ["O", "1c", "2/3", "1/3", 0.9592]], "relaxed_in": "r²SCAN", "starting_structure": "a calculated one from the Alexandria database"}, "ground_state": {"method": "r²SCAN", "program": "dft", "energy_above_hull_meV_per_atom": 0, "magnetic_order": "none"}, "notes_on_the_results": {"notes": ["Two bands meet at the valence top.", "The gap of these bands, 1.20 eV, is well under HSE06's with spin–orbit coupling, 2.45, so a light band's mass is probably too light."], "on_the_method": {"known_error": "These bands' gap is far from HSE06's, which our tests don't cover, and a light band's mass can then be off by a factor of two or more."}}, "run_times": {"this_property": ["r²SCAN single point with band energies, 4 runs (12 atoms, 98 k-points): from 17 s (bands at 80 k-points) to 23 s (bands at 108 k-points) on 4 vCPUs (AMD EPYC), summing to 76 s.", "r²SCAN single point with band energies, 2 runs (12 atoms, 98 k-points, bands at 320 k-points): 12 s each on 16 vCPUs (AMD EPYC).", "BoltzTraP2, band interpolation and Boltzmann transport (12 atoms, 9 bands, 279 irreducible k-points): 22 s on 4 vCPUs (AMD EPYC).", "Together these used 13 vCPU-minutes."]}}